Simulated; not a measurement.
{"formula": "Cs2LaGaCl6", "space_group": "Fm-3m", "property": "effective masses", "method": {"name": "r²SCAN+rVV10 without spin–orbit coupling or phonons, as the bare bands' conductivity masses, averaged over each edge's carriers at 300 K", "program": "The DFT code and BoltzTraP2 26.3.1"}, "notes": ["The distance to the next band is the least at one k-point, among the states within 0.1 eV of the edge.", "A density-of-states mass gives the effective density of states at 300 K, and can lie under the conductivity mass where a band isn't parabolic.", "Values are capped at 50 mₑ. A heavier mass is only rough, and the interpolation's noise can make it far too light.", "The remaining notes are on the crystal's structure and ground state.", "The gap of a halide in r²SCAN+rVV10 is typically 25 to 35% too narrow, by our tests."], "caution": "Some of these results are doubtful; see the notes after them.", "structure": {"cell": {"a": 11.206}, "sites": [["Cs", "8c", 0.25, 0.25, 0.25], ["La", "4a", 0, 0, 0], ["Ga", "4b", 0.5, 0.5, 0.5], ["Cl", "24e", 0.2459, 0, 0]], "relaxed_in": "r²SCAN+rVV10", "starting_structure": "a calculated one from the Alexandria database"}, "values": {"electron_mass_mₑ": "over 50", "electron_density_of_states_mass_mₑ": 30, "effective_density_of_conduction_states_at_300_K_per_cm3": 4.2e+21, "conduction_bottom_at": "Γ", "distance_to_the_next_conduction_band_eV": 0.03, "hole_mass_mₑ": 0.67, "hole_density_of_states_mass_mₑ": 1.6, "effective_density_of_valence_states_at_300_K_per_cm3": 5e+19, "valence_top_at": "L", "distance_to_the_next_valence_band_eV": 2.23}, "ground_state": {"method": "r²SCAN+rVV10", "program": "dft", "energy_above_hull_meV_per_atom": 117, "magnetic_order": "none"}, "notes_on_the_results": {"notes": ["Electrons, whose edge lies at Γ: 98 mₑ in all directions. Their density-of-states mass, with all bands and valleys, is 30.2 mₑ. At the edge's own wavevector, the next band lies 0.12 eV higher. Among the states within 0.1 eV of the edge, that vertical distance falls to about 0.03 eV.", "HSE06 puts the conduction bottom at L, so the electrons' masses may differ from these."], "on_the_method": {"known_error": "We have no test on bands as narrow as its electrons', whose masses depend strongly on the functional, and whose real carriers often hop as small polarons, while in our tests the holes' masses of nine semiconductors were 13% off HSE06's."}}, "run_times": {"this_property": ["r²SCAN+rVV10 single point with band energies (10 atoms, 3×3×3 k-mesh, bands at 16 k-points): 16 s on 4 vCPUs (Intel Xeon).", "r²SCAN+rVV10 single point with band energies, 4 runs (10 atoms, 3×3×3 k-mesh): from 8 s (bands at 77 k-points) to 40 s (bands at 320 k-points) on 16 vCPUs (Intel Xeon), summing to 81 s.", "BoltzTraP2, band interpolation and Boltzmann transport (10 atoms, 12 bands, 143 irreducible k-points): 4 s on 4 vCPUs (AMD EPYC).", "Together these used 23 vCPU-minutes."]}}